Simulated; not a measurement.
{"formula": "AgCuAl2Te4", "space_group": "I-42m", "property": "point defect", "of": {"defect": "Si on Al's site"}, "method": {"name": "HSE06 supercell at one k-point, with the atoms held where r²SCAN+rVV10 left them after a search in PBEsol, and corrected for its size", "program": "VASP 6.6.1, with our DFT code for the band gap and the permittivities, and pydefect 0.10.1 for the correction"}, "notes": ["Charges from +1 to −1 were calculated, in a supercell of 48 atoms whose images lie 11.4 Å apart. There, at one mean-value k-point, away from Γ, VASP relaxed nine defect structures with PBEsol, and then, with r²SCAN+rVV10, the best at each charge that the defect held. A relaxation stops, often at its first step in the second functional, once it is predicted to gain under 4 meV more in the first or 8 meV in the second, and that gain is counted. One that runs out of steps may have up to 50 meV left. The size correction (after Kumagai and Oba) uses a static permittivity of 9.5 to 10.0 by axis.", "The remaining notes are on the crystal's structure and ground state.", "r²SCAN+rVV10 puts Cu's and Ag's filled d levels too high, so such a compound's gap is typically 0.6 to 1.1 eV too narrow, and can close.", "With spin–orbit coupling a gap in r²SCAN+rVV10 is usually too narrow, so it needn't be nearer the real one than the gap without."], "caution": "Some of these results are doubtful; see the notes after them.", "structure": {"cell": {"a": 6.072, "c": 12.382}, "sites": [["Ag", "2a", 0, 0, 0], ["Cu", "2b", 0, 0, 0.5], ["Al", "4d", 0, 0.5, 0.25], ["Te", "8i", 0.2368, 0.2368, 0.3747]], "relaxed_in": "r²SCAN+rVV10", "starting_structure": "a calculated one from the Alexandria database"}, "values": {"host_band_gap_eV": 1.49, "stable_charges": [1, 0, -1], "transition_levels": [{"charges": "+1/0", "above_valence_band_eV": 0.92, "below_conduction_band_eV": 0.57}, {"charges": "0/-1", "above_valence_band_eV": 1.2, "below_conduction_band_eV": 0.29}]}, "ground_state": {"method": "r²SCAN+rVV10", "program": "our DFT code", "energy_above_hull_meV_per_atom": 22, "magnetic_order": "none"}, "notes_on_the_results": {"notes": ["VASP then ran HSE06 on three of the defect's structures and on the perfect cell, with the atoms held. Those are the states that were stable in r²SCAN or might become so, and the hybrid hasn't tested any other charge. The valence-band top is the perfect cell's highest level, moved by r²SCAN's step from its k-point to the true top, and the gap of 1.5 eV is HSE06's by our DFT code. These values leave out spin–orbit coupling, which narrows the ground state's gap by 0.17 eV.", "As the Fermi level rises through the gap, the defect's charge goes from +1 to 0, then −1. (+1/0) lies 0.92 eV above the valence-band top and 0.57 eV below the conduction-band bottom. (0/−1) lies 1.20 eV above the valence-band top and 0.29 eV below the conduction-band bottom.", "Counting from the valence-band top, the study from r²SCAN+rVV10's energies, in the same gap, has (+1/0) at 0.90 eV; (0/−1) at 1.15 eV.", "At a charge of +1, it has 4 Te at 2.59 Å, where Al had 4 Te at 2.65 Å. At a charge of 0, with one unpaired electron and 77% of the atoms' spin on one Si and four Te, it has 4 Te at 2.67 Å, where Al had 4 Te at 2.65 Å. At a charge of −1, it has 3 Te at 2.72 to 2.74 Å, 1 Cu at 2.86 Å, 1 Ag at 2.91 Å and 1 Al at 2.95 Å, where Al had 4 Te at 2.65 Å (of which 1 Te is now 4.41 Å away), and lies 2.0 Å off the site.", "At a charge of −1 it has moved so far that it is really an interstitial beside a vacancy. Only the nearest neighbours are listed, so longer bonds may be left out."], "on_the_method": {"known_error": "Twenty donors' levels were 0.13 eV from measured ones on average, but the eight deeper than 0.1 eV were 0.3 off and the worst 1.2."}}, "run_times": {"this_property": ["Our DFT code, r²SCAN single point, 2 runs (8 atoms): 7 s (36 k-points) and 14 s (200 k-points) on 4 vCPUs (AMD EPYC).", "Our DFT code, r²SCAN single point with band energies, 2 runs (8 atoms, 36 k-points): 10 s (bands at 14 k-points) and 15 s (bands at 49 k-points) on 4 vCPUs (AMD EPYC).", "Our DFT code, HSE06 single point with band energies (8 atoms, 75 k-points, bands at 3 k-points): 83 s on 16 vCPUs (AMD EPYC).", "Our DFT code, r²SCAN single point with band energies (8 atoms, 75 k-points, bands at 4 k-points): 8 s on 4 vCPUs (AMD EPYC).", "Our DFT code, r²SCAN DFPT Γ-point phonons, permittivity and Born charges with their ground state (8 atoms, 5×5×5 k-mesh, 9×9×9 k-mesh for the density and further k-points of its own for the field's response): 2.0 min on 16 vCPUs (AMD EPYC).", "pydefect, finite-size charge corrections, 13 runs: 2 to 3 s each on 4 vCPUs (AMD EPYC), summing to 31 s.", "Its runs, timed or not, include those on the perfect crystal, and the semilocal search for the defect's structures."]}}